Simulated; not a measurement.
{"material": "P6/mmm YCu₅(11-21) on P-6m2 MoP(10-11)", "family": "joints between two conductors", "design": {"substrate": "MoP", "film": "YCu5", "fit": 1}, "method": "One abrupt interface between two stoichiometric slabs in vacuum, at 0 K, with the film strained to the substrate. Indices are on the axes of each space group's standard setting. Each crystal was relaxed beforehand in r²SCAN+rVV10 in VASP. The learned potential PET-MAD ranked its faces and endings, and with D3 chose the arrangement, and but for magnetic metals and some other magnets set the film's thinning and inner displacements and each slab's far face, which DFT holds as they are. r²SCAN+rVV10 in our DFT code (PAW, 480 eV, dipole correction) relaxed up to 6 Å on each side of the interface, and the same atoms of each slab alone, for up to three pairs of endings. The values are those of the pair with the highest work of separation less the cost of its two cuts, which is the potential's less what the bare slabs gain in DFT.", "check_against_measurements": {"summary": "The works were compared with published values for 30 pairs. The 6 pairs of solid elements, whose values rest on estimated surface energies, were 0.27 J/m² off (root mean square), but the 24 of a metal on a carbide, nitride or boride, mostly measured as liquid drops and then raised by 28% (the median by which the solid metals' calculated surface energies exceed their liquids' measured surface tensions), were 1.3 J/m² too high on average, and their differences hardly beat predicting none (1.15 against 1.26 J/m²). The work functions of 41 faces, nearly all of elements, were 0.31 eV off, and 0.11 eV too low on average. Works between other compounds, and the distance, are unchecked. About a fifth of the library was added after this comparison: most of its magnets, ordered alloys and semimetals, every crystal of over 24 atoms, and those with Pr, Nd or a noble gas.", "properties": {"work of separation": {"bar": "missed, with an error in a change of 1.18 J/m², against a bar of 0.45 and 1.44 for predicting no change", "least_change_taken_as_resolved": "1.45 J/m²"}, "contact potential": {"bar": "missed, with an error in a change of 0.41 eV, against a bar of 0.30 and 0.82 for predicting no change", "least_change_taken_as_resolved": "0.45 eV"}}}, "warnings": ["Nothing tests how far the two crystals would react in time, or whether this interface could be grown. Other faces, endings or oxygen contents can give very different values."], "substrate": {"formula": "MoP", "space_group": "P-6m2", "lattice_lengths_A": [3.229, 3.229, 3.18], "face": "(10-11)", "cells_in_the_ending": 1, "outer_planes_before_relaxing": "Mo, P at 0.4 Å, Mo at 2.1 Å, P at 2.5 Å", "on_the_relaxed_bare_face": "each element's outermost atom lies at a depth of 0.0 Å for P and 0.0 Å for Mo", "bare_work_function_eV": 4.42}, "film": {"formula": "YCu5", "space_group": "P6/mmm", "lattice_lengths_A": [4.995, 4.995, 4.01], "face": "(11-21)", "cells_in_the_ending": 1, "outer_planes_before_relaxing": "Cu, YCu₄ at 1.1 Å, Cu at 2.1 Å", "on_the_relaxed_bare_face": "each element's outermost atom lies at a depth of 0.0 Å for Cu and 0.9 Å for Y", "note": "The lattice lengths are the unstrained crystal's, and the bare levels the strained film's.", "bare_work_function_eV": 4.01}, "fit": "1 cell of YCu₅(11-21) on 3 of MoP(10-11), with [2-1-1-3] along [1-10-1], in 41.0 Å² and 72 atoms; the film is strained by +2.5% and −2.1% in the plane and +0.0% along its normal", "values": {"work_of_separation_J_per_m2": 3.48, "shortest_distance_across_A": 2.33, "contact_potential_eV": -0.4}, "standard_errors": {}, "definitions": {"work_of_separation_J_per_m2": "The energy to part the interface into two relaxed slabs, with the film still strained.", "shortest_distance_across_A": "The shortest distance between an atom of the substrate and one of the film.", "contact_potential_eV": "The film's work function less the substrate's, on the bare faces that join."}, "search": ["the learned potential PET-MAD, with D3's dispersion, relaxed 32 placings of 2 pairs of endings, and has a work of separation of 3.66 J/m² for this one", "MoP ends, before relaxing and in one cell of its face, in Mo, P at 0.4 Å, Mo at 2.1 Å, P at 2.5 Å", "YCu₅ ends, before relaxing and in one cell of its face, in Cu, YCu₄ at 1.1 Å, Cu at 2.1 Å"], "other_endings": ["in the same DFT with YCu₅ ending in YCu₄, Cu at 1.1 Å, YCu₄ at 2.1 Å, which ranks 0.22 J/m² behind: contact potential −0.51 eV and work of separation 3.25 J/m², with a bare work function of 3.90 eV for YCu₅ and Cu–P nearest across (its joined cell's furthest atom, of Y, moved 0.70 Å)"], "bonding": "shortest distance across 2.33 Å (Cu–P, the film's atom first); contacts within 1.17 times their covalent radii and 0.7 Å of both atoms' shortest: Cu–P 9.8 per nm² at 2.33–2.75 Å, Cu–Mo 21.9 per nm² at 2.53–3.11 Å, Y–P 4.9 per nm² at 2.83–2.93 Å, Y–Mo 2.4 per nm² at 3.19 Å", "structure": {"cell_A": [[4.844, 4.235, 0.0], [-4.844, 4.235, 0.0], [0.0, 0.0, 38.4]], "symbols": "P Mo P Mo P Mo P Mo P Mo P Mo P Mo P Mo P Mo P Mo P Mo P Mo P Mo P Mo P Mo P Mo P Mo P Mo Y Cu Cu Cu Cu Cu Y Cu Cu Cu Cu Cu Y Cu Cu Cu Cu Cu Y Cu Cu Cu Cu Cu Y Cu Cu Cu Cu Cu Y Cu Cu Cu Cu Cu", "substrate_atoms": 36, "positions_from_the_learned_potential_A": [[1.61, 5.41, 7.44], [-3.23, 3.62, 7.95], [-0.0, 7.21, 9.58], [1.61, 5.37, 9.94], [-0.0, 4.77, 11.67], [-0.0, 7.19, 12.03], [1.61, 6.59, 13.78], [-0.0, 4.78, 14.11], [0.0, 8.4, 15.82], [1.63, 6.58, 16.21], [0.03, 5.86, 18.02], [-1.66, 4.09, 18.19], [-1.62, 5.41, 7.44], [3.23, 3.62, 7.95], [1.61, 2.97, 9.58], [-1.62, 5.37, 9.94], [-3.23, 4.77, 11.67], [1.61, 2.96, 12.03], [-1.62, 6.59, 13.78], [-3.23, 4.78, 14.1], [1.62, 4.16, 15.84], [-1.61, 6.58, 16.21], [1.57, 1.67, 18.02], [0.02, 8.31, 18.13], [-0.0, 1.17, 7.44], [-0.0, 3.62, 7.95], [-1.62, 2.97, 9.58], [-0.0, 1.14, 9.94], [3.23, 4.77, 11.67], [-1.62, 2.96, 12.03], [-0.0, 2.36, 13.78], [3.23, 4.78, 14.1], [-1.62, 4.16, 15.85], [-0.0, 2.37, 16.23], [-1.58, 1.69, 18.2], [1.67, 4.12, 18.18], [-1.4, 2.37, 30.86], [3.31, 3.68, 30.96], [-1.53, 5.29, 30.96], [0.95, 4.35, 30.88], [-3.89, 4.61, 30.88], [0.29, 6.6, 29.99], [1.95, 2.37, 28.86], [-2.86, 3.74, 28.86], [1.98, 5.23, 28.86], [4.4, 4.47, 28.89], [-0.45, 4.5, 28.89], [-1.1, 2.37, 27.83], [0.6, 6.6, 26.79], [0.62, 3.78, 26.77], [0.62, 0.96, 26.77], [-1.8, 4.49, 26.78], [3.04, 4.48, 26.78], [2.36, 2.37, 25.74], [-0.68, 2.35, 24.63], [4.11, 3.77, 24.66], [-0.74, 5.2, 24.72], [1.71, 4.5, 24.71], [-3.16, 4.49, 24.67], [1.0, 6.6, 23.64], [-1.99, 6.56, 22.53], [-2.1, 3.73, 22.6], [2.72, 5.18, 22.59], [-4.48, 4.46, 22.5], [0.34, 4.45, 22.68], [-0.35, 2.33, 21.58], [1.43, 6.6, 20.37], [1.38, 3.69, 20.64], [-3.47, 5.23, 20.28], [-0.93, 4.49, 20.61], [3.75, 4.53, 20.45], [-1.57, 6.59, 19.54]], "relaxed_positions_A": [[1.61, 5.41, 7.44], [-3.23, 3.62, 7.95], [-0.0, 7.21, 9.58], [1.61, 5.37, 9.94], [-0.0, 4.77, 11.67], [-0.0, 7.19, 12.03], [1.61, 6.61, 13.78], [-0.0, 4.79, 14.11], [-0.0, 8.42, 15.82], [1.63, 6.61, 16.21], [0.05, 5.92, 18.05], [-1.67, 4.16, 18.22], [-1.62, 5.41, 7.44], [3.23, 3.62, 7.95], [1.61, 2.97, 9.58], [-1.62, 5.37, 9.94], [-3.23, 4.77, 11.67], [1.61, 2.96, 12.03], [-1.61, 6.61, 13.78], [-3.23, 4.79, 14.11], [1.62, 4.18, 15.85], [-1.61, 6.61, 16.22], [1.55, 1.72, 18.07], [0.02, 8.36, 18.16], [-0.0, 1.17, 7.44], [-0.0, 3.62, 7.95], [-1.62, 2.97, 9.58], [-0.0, 1.14, 9.94], [3.23, 4.77, 11.67], [-1.62, 2.96, 12.03], [-0.0, 2.37, 13.79], [3.22, 4.79, 14.11], [-1.62, 4.19, 15.85], [-0.02, 2.39, 16.24], [-1.59, 1.75, 18.21], [1.67, 4.17, 18.22], [-1.41, 2.37, 30.93], [3.3, 3.67, 31.03], [-1.54, 5.29, 31.03], [0.94, 4.35, 30.95], [-3.9, 4.61, 30.95], [0.28, 6.6, 30.06], [1.94, 2.37, 28.93], [-2.87, 3.74, 28.93], [1.98, 5.23, 28.93], [4.39, 4.47, 28.96], [-0.46, 4.5, 28.96], [-1.11, 2.37, 27.9], [0.59, 6.6, 26.86], [0.61, 3.78, 26.84], [0.61, 0.96, 26.84], [-1.81, 4.49, 26.85], [3.03, 4.48, 26.85], [2.35, 2.37, 25.81], [-0.69, 2.36, 24.69], [4.11, 3.78, 24.73], [-0.74, 5.2, 24.79], [1.71, 4.51, 24.78], [-3.17, 4.49, 24.73], [0.99, 6.6, 23.69], [-1.99, 6.56, 22.6], [-2.1, 3.72, 22.65], [2.73, 5.18, 22.64], [-4.48, 4.46, 22.55], [0.34, 4.46, 22.73], [-0.32, 2.33, 21.65], [1.43, 6.61, 20.42], [1.39, 3.7, 20.69], [-3.46, 5.24, 20.34], [-0.94, 4.48, 20.64], [3.76, 4.54, 20.49], [-1.58, 6.62, 19.57]], "largest_force_eV_per_A": 0.02}, "run_times": ["structure search with the learned potential PET-MAD and D3 (72 atoms): 118 s on 16 vCPUs (AMD EPYC).", "r²SCAN+rVV10 relaxation of a slab in our DFT code, 5 runs (36 to 72 atoms): 108 to 554 s each on 16 vCPUs (Intel Xeon).", "r²SCAN+rVV10 single point of a slab in our DFT code, 5 runs (36 to 72 atoms): 76 to 356 s each on 16 vCPUs (AMD EPYC, Intel Xeon)."]}